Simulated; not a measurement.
{"formula": "Ca3(PO4)2", "space_group": "R-3m", "property": "point defect", "of": {"defect": "interstitial O"}, "method": {"name": "DD-RSH-CAM supercell at one k-point, with the atoms held where r²SCAN left them after a search in PBEsol, and corrected for its size", "program": "VASP 6.6.1, with our DFT code for the band gap and the permittivities, and pydefect 0.10.1 for the correction"}, "notes": ["Charges from +2 to −2 were calculated, in a supercell of 78 atoms whose images lie 10.1 Å apart. There, at one mean-value k-point, away from Γ, VASP relaxed 16 defect structures with PBEsol, and then, with r²SCAN, the best at each charge that the defect held. A relaxation stops, often at its first step in the second functional, once it is predicted to gain under 4 meV more in the first or 8 meV in the second, and that gain is counted. One that runs out of steps may have up to 50 meV left. The size correction (after Kumagai and Oba) uses a static permittivity of 9 to 35 by axis.", "Each charge's spin was chosen at a k-point that splits degenerate levels, and in PBEsol unless another came close there, so a higher one may be the true one. Only its likeliest places were calculated, so a lower one may have been missed. Only the nearest neighbours are listed, so longer bonds may be left out.", "In our tests on nine oxides of Zn, Cd or main-group metals, DD-RSH-CAM's gap was always wider than the measured one, by 0.7 eV on average. So this gap may be too wide, and levels may lie nearer one edge or both than is given.", "The remaining notes are on the crystal's structure and ground state.", "The measured crystal that matches it was made under high pressure, and may be only metastable at normal pressure.", "A real form can lie above another if it is made at high pressure or temperature. DFT can also misrank two forms, as r²SCAN puts rutile above anatase, and hcp Co above bcc.", "The gap in r²SCAN is typically 20 to 30% too narrow, by our tests."], "caution": "Some of these results are doubtful; see the notes after them.", "structure": {"cell": {"a": 5.245, "c": 18.638}, "sites": [["Ca", "3a", 0, 0, 0], ["Ca", "6c", 0, 0, 0.2032], ["P", "6c", 0, 0, 0.4051], ["O", "6c", 0, 0, 0.3233], ["O", "18h", 0.1602, 0.8398, 0.567]], "relaxed_in": "r²SCAN", "starting_structure": "a measured one from the Crystallography Open Database"}, "values": {"host_band_gap_eV": 9.54, "stable_charges": null, "transition_levels": [{"charges": "+2/+1", "above_valence_band_eV": null, "below_conduction_band_eV": null}, {"charges": "+1/0", "above_valence_band_eV": 2.5, "below_conduction_band_eV": 7.05}, {"charges": "0/-2", "above_valence_band_eV": 4.73, "below_conduction_band_eV": 4.81}]}, "ground_state": {"method": "r²SCAN", "program": "our DFT code", "energy_above_hull_meV_per_atom": 15, "magnetic_order": "none"}, "notes_on_the_results": {"notes": ["VASP then ran DD-RSH-CAM on five of the defect's structures and on the perfect cell, with the atoms held. Those are the states that were stable in r²SCAN or might become so, and the hybrid hasn't tested any other charge. The valence-band top is the perfect cell's highest level, moved by r²SCAN's step from its k-point to the true top, and the gap of 9.5 eV is DD-RSH-CAM's by our DFT code. DD-RSH-CAM's share of exact exchange falls from 100% at short range to 33% at long range, which is the inverse of the crystal's electronic permittivity, and is half way between at 0.3 Å.", "The study in r²SCAN has these doubts. At a charge of +2, but for the move of the valence-band top to HSE06's, holes are bound hardly more deeply than in the perfect crystal, if at all, and may lie on the host. So that charge isn't counted. Whether a charge more positive than +1 is stable isn't known, since that turns on an energy that this method can't give. The hybrid ran only on its structures, so a level beside a charge of +2 isn't settled here either.", "As the Fermi level rises through the gap, the defect's charge seems to go from +2 to +1, then 0, then −2. (+2/+1) isn't settled, and came out 0.15 eV above the valence-band top and 9.40 eV below the conduction-band bottom. (+1/0) lies 2.50 eV above the valence-band top and 7.05 eV below the conduction-band bottom. (0/−2) lies 4.73 eV above the valence-band top and 4.81 eV below the conduction-band bottom. It takes more than one electron at once (negative U), and there the charge −1 lies 0.50 eV higher.", "Counting from the valence-band top, the study from r²SCAN's energies, in HSE06's gap of 7.5 eV, has (+2/+1) at 0.30 eV; (+1/0) at 1.35 eV; (0/−2) at 3.11 eV. That puts (+2/+1) 7.19 eV, (+1/0) 6.13 eV and (0/−2) 4.37 eV below HSE06's conduction-band bottom. Not all of that study's levels are settled.", "At a charge of −2, it has 1 P at 1.70 Å and 4 Ca at 2.42 to 2.53 Å, and 2 O atoms have moved 0.8 to 0.9 Å away from it. At a charge of 0, it has 1 O at 1.48 Å. At a charge of +1, with one unpaired electron and 71% of the atoms' spin on one O, it has 1 O at 1.36 Å. At a charge of +2, it has 1 O at 1.35 Å.", "At a charge of +2, DD-RSH-CAM leaves a force of 3.4 eV/Å, net of any in the perfect cell, on an atom, so that state might gain up to some tenths of an eV by relaxing.", "That near the valence-band top, and at so high a charge, (+2/+1) may not lie in the gap at all, given the error of the correction for the cell's size.", "The remaining notes are on the crystal's structure and ground state.", "The crystal lies 15 meV per atom above another structure of this formula, one from the Materials Project in space group R3."], "on_the_method": {"known_error": "This sort of defect wasn't checked systematically, but donors' levels deeper than 0.1 eV were 0.4 eV from measured ones on average, and anion vacancies' 0.2 eV."}}, "run_times": {"this_property": ["Our DFT code, r²SCAN DFPT permittivity and Born charges with their ground state (13 atoms, 108 k-points, further k-points of its own for the field's response): 10 s on 16 vCPUs (AMD EPYC).", "Our DFT code, RPA@r²SCAN dielectric matrix at one q-point with its ground state (13 atoms, 4 k-points, 1,328 empty bands, 150 eV screening cutoff): 24 s on 16 vCPUs (AMD EPYC).", "Our DFT code, DD-RSH-CAM single point (13 atoms, 36 k-points): 17 s on 16 vCPUs (AMD EPYC).", "Our DFT code, DD-RSH-CAM's screened stand-in single point with band energies (13 atoms, 36 k-points, bands at 1 k-point): 22 s on 16 vCPUs (Intel Xeon).", "Our DFT code, r²SCAN single point (13 atoms, 108 k-points): 6 s on 4 vCPUs (Intel Xeon).", "Our DFT code, HSE06 single point with band energies (13 atoms, 36 k-points, bands at 1 k-point): 14 s on 16 vCPUs (AMD EPYC).", "Our DFT code, r²SCAN single point with band energies (13 atoms, 196 k-points, bands at 4 k-points): 7 s on 4 vCPUs (Intel Xeon).", "Our DFT code, r²SCAN DFPT Γ-point phonons, permittivity and Born charges with their ground state (13 atoms, 108 k-points, further k-points of its own for the field's response): 18 s on 16 vCPUs (AMD EPYC).", "pydefect, finite-size charge corrections, 19 runs: 2 to 3 s each on 4 vCPUs, summing to 40 s.", "Its runs, timed or not, include those on the perfect crystal, and the semilocal search for the defect's structures."]}}